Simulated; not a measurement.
{"formula": "GaHCl2", "space_group": "C2/c", "property": "Bader charges", "method": {"name": "r²SCAN+rVV10, with Bader's analysis of the density", "program": "our DFT code", "known_error": "In our tests on over 100 crystals, our DFT code's and VASP's mean charges of an element differed by 0.01 e in the median, and by about 0.3 e at most, in perchlorates, where our DFT code's match a calculation with all the electrons."}, "notes": ["A Bader charge is not an oxidation state: in a salt it's usually smaller, and in an alloy it also counts how the atoms share the space.", "Our own script averages the atoms' charges, and gives any maximum of the density on a bond between two like atoms of a non-metal or metalloid to those atoms.", "The remaining notes are on the crystal's structure and ground state.", "In a crystal of molecules, the gap in r²SCAN+rVV10 was typically 35 to 45% narrower than by G₀W₀ in our tests."], "values": {"mean_charges_e": {"Ga": 1.46, "H": -0.27, "Cl": -0.6}, "mean_basin_volumes_Å3": {"Ga": 12.6, "H": 11.1, "Cl": 31.6}}, "structure": {"cell": {"a": 6.146, "b": 11.772, "c": 9.641, "beta": 94.28}, "sites": [["Ga", "8f", 0.1993, 0.1294, 0.0793], ["H", "8f", 0.1209, 0.4454, 0.8542], ["Cl", "8f", 0.1515, 0.1096, 0.4214], ["Cl", "8f", 0.2415, 0.3197, 0.1474]], "relaxed_in": "r²SCAN+rVV10", "starting_structure": "a measured one from the Crystallography Open Database"}, "ground_state": {"method": "r²SCAN+rVV10", "program": "our DFT code", "energy_above_hull_meV_per_atom": 23, "magnetic_order": "none"}, "run_times": {"this_property": ["Our DFT code, r²SCAN+rVV10 single point with Bader charges (16 atoms, 120 k-points): 12 s on 16 vCPUs (AMD EPYC)."]}}